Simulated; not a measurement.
{"formula": "Ag2Ga13", "space_group": "R-3m", "property": "orbital make-up of the electronic states", "method": {"name": "r²SCAN, with Löwdin's projections of the states", "program": "our DFT code", "known_error": "In our tests on 61 crystals, our DFT code and VASP agreed within 0.05 eV on a centre and 1 point on a share nine times in ten, but another choice of orbitals often changes a share by 10 to 60% of itself, and typically moves a centre by 0.1 eV, or by 0.3 for an early metal's d and 0.7 for a metal's p."}, "notes": ["Our DFT code projects the states on free atoms' orbitals, made orthogonal by Löwdin's method, and our own script averages over energy, so counts and shares are approximate.", "A shell's centre is the mean energy of the middle 80% of its filled states, over all its element's atoms, and its marks are the means around their 10% and 90% points. Its count includes its share of the bonds, so a formally empty shell has one too.", "Energies are from the Fermi level, and states are counted down to −12 eV, or −17 for Ga 4s and Ga 4p. A shell may have gaps between its marks, so its centre is a mean and needn't be a level. Weight in a distant band can pull a mark far out, and the centre too.", "Densities of states are of both spins, and are converged to about 5%, except beside narrow peaks and in dips. Those at the Fermi level are averaged over about 0.1 eV, so beside a steep edge they take in its tail.", "The rest of the states lies in shells that aren't named, such as most elements' outer s, or in no orbital, as between the atoms. Most metals' empty p shells aren't projected on, so their neighbours' counts and shares take in part of that weight."], "values": {"filled_shells": {"Ag 4d": {"electrons_per_atom": 9.8, "centre_eV": -5.29, "lower_mark_eV": -6.3, "upper_mark_eV": -4.0}, "Ga 4s": {"electrons_per_atom": 1.1, "centre_eV": -6.09, "lower_mark_eV": -10.1, "upper_mark_eV": -1.4}, "Ga 4p": {"electrons_per_atom": 2.0, "centre_eV": -3.95, "lower_mark_eV": -8.8, "upper_mark_eV": -0.7}}, "states_at_the_fermi_level_per_eV_per_atom": 0.31, "mean_states_per_eV_per_atom_in_ranges_from_the_fermi_level": {"−1.5 to 0 eV": 0.36, "−0.3 to 0 eV": 0.34, "0 to 0.3 eV": 0.36, "0 to 1.5 eV": 0.31}, "shares_at_the_fermi_level_percent": {"Ga 4p": 71, "Ga 4s": 22, "Ag 4d": 3, "the rest": 4}, "states_at_the_fermi_level_per_eV_per_atom_of_its_element": {"Ag 4d": 0.061, "Ga 4s": 0.08, "Ga 4p": 0.25}}, "structure": {"cell": {"a": 7.58, "c": 17.38}, "sites": [["Ag", "6c", 0, 0, 0.2598], ["Ga", "3a", 0, 0, 0], ["Ga", "18h", 0.1204, 0.8796, 0.3968], ["Ga", "18h", 0.1251, 0.8749, 0.1308]], "relaxed_in": "r²SCAN", "starting_structure": "a calculated one from the Alexandria database"}, "ground_state": {"method": "r²SCAN", "program": "our DFT code", "energy_above_hull_meV_per_atom": 111, "magnetic_order": "none"}, "notes_on_the_results": {"notes": ["Within 1.5 eV of the Fermi level the density of states, per eV and atom and averaged over about 0.1 eV, is highest (0.44) at −1.35 eV. Within 1.5 eV of the Fermi level it is lowest (0.25) at +0.55 eV."]}, "run_times": {"this_property": ["Our DFT code, r²SCAN single point with density of states (15 atoms, 6×6×6 k-mesh, 11×11×11 k-mesh for the density of states): 45 s on 16 vCPUs (Intel Xeon)."]}}